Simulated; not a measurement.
{"series": "Guests in place of Si at 0.0 and 4.5 Å in hexagonal MoSi₂(10-11)", "what_changes": "the guest", "about": "These values are gathered from the members' own records, and the series may have further members that aren't given here. A pair of members is compared in the methods that have both. The methods disagree on it if two put it in opposite orders, each by more than any stated margin, and it's otherwise too close to tell if one is within that margin. Signs are counted likewise. A percentage is null where the mean size is within the margin. Agreement between methods doesn't show that they're right.", "quantities": [{"quantity": "the formation energy at the inner site, in eV", "methods_and_checks": ["Plane-wave PAW DFT in VASP 6.6.1, with its usual datasets at 450 eV. rev-vdW-DF2 made the structures, from the proposals of the learned potential PET-MAD. RPBE, BEEF-vdW and r²SCAN+rVV10 are single points on those, with all lengths scaled to each one's own lattice. The face is an ideal one, in a small cell with no other defect, and energies are electronic unless they say otherwise. The outer site is that element's outermost, and the inner one the deepest that was calculated on the same sublattice, each with its depth under the face's outermost atoms. B, C, N, O, P, S, the halogens, Ga, As, In and Sb are counted from their hydrides less H2, H from H2, Mn from its free atom, and the rest from their solids. Our check against measurements, mostly quoted ones, had only lone atoms in pure metals, with no halogen and only two on a lattice site. It added the interstitials' zero-point energies. For the deepest H's energy against the enthalpy of solution in the bulk, in 14 cases (H), rev-vdW-DF2 was off by a mean 0.11 eV (24% of their mean size), and by 21% in the changes between them, which met our mark. The first figure is 42% in RPBE, 52% in BEEF-vdW and 23% in r²SCAN+rVV10. For the face's state against the deepest, beside the enthalpy of segregation, in 15 cases (C, S, Si and H), rev-vdW-DF2 was off by a mean 0.29 eV (23% of their mean size), and by 56% in the changes between them, which missed our mark. The first figure is 25% in RPBE, 25% in BEEF-vdW and 30% in r²SCAN+rVV10. Those on a lattice site were off by 0.70 eV (50%) and 0.75 eV (79%), against measurements that we had marked beforehand as weak."], "members": [{"member": "B", "note": "At 0.0 Å the guest lies 1.2 Å off the site, beside or over the vacancy, rather than in it. The state at 0.0 Å isn't the lowest that was found. A structure with one of the film's atoms moved by over 1.5 Å lies 0.10 eV lower, in rev-vdW-DF2 on the structures' mesh, and such structures weren't sought for themselves.", "r²SCAN+rVV10": 0.5}, {"member": "N", "note": "At 0.0 Å the guest lies 1.6 Å off the site, beside or over the vacancy, rather than in it. At 4.5 Å the guest lies 1.1 Å off the site, beside or over the vacancy, rather than in it. The state at 0.6 Å isn't the lowest that was found. A structure with one of the film's atoms moved by over 1.5 Å lies 1.09 eV lower, in rev-vdW-DF2 on the structures' mesh, and such structures weren't sought for themselves.", "rev-vdW-DF2": 3.53, "RPBE": 4.05, "BEEF-vdW": 3.9, "r²SCAN+rVV10": 3.94}, {"member": "O", "note": "At 0.0 Å the guest lies 2.4 Å off the site, beside or over the vacancy, rather than in it. At 4.5 Å the guest lies 1.1 Å off the site, beside or over the vacancy, rather than in it. The state at 0.0 Å isn't the lowest that was found. A structure with the guest over 2.4 Å from the site lies 0.04 eV lower, in rev-vdW-DF2 on the structures' mesh, and such structures weren't sought for themselves. The state at 0.6 Å isn't the lowest that was found. A structure with the guest over 2.4 Å from the site lies 0.05 eV lower, in rev-vdW-DF2 on the structures' mesh, and such structures weren't sought for themselves. The state at 2.7 Å isn't the lowest that was found. A structure with the guest over 2.4 Å from the site lies 0.87 eV lower, in rev-vdW-DF2 on the structures' mesh, and such structures weren't sought for themselves.", "rev-vdW-DF2": 2.92, "RPBE": 3.44, "BEEF-vdW": 3.22, "r²SCAN+rVV10": 3.11}, {"member": "F", "note": "At 0.0 Å the guest lies 1.6 Å off the site, beside or over the vacancy, rather than in it. At 4.5 Å the guest lies 1.1 Å off the site, beside or over the vacancy, rather than in it. The state at 0.0 Å isn't the lowest that was found. A structure with the guest over 2.4 Å from the site lies 0.90 eV lower, in rev-vdW-DF2 on the structures' mesh, and such structures weren't sought for themselves. The state at 0.6 Å isn't the lowest that was found. A structure with one of the film's atoms moved by over 1.5 Å lies 1.14 eV lower, in rev-vdW-DF2 on the structures' mesh, and such structures weren't sought for themselves.", "rev-vdW-DF2": 3.21, "RPBE": 3.65, "BEEF-vdW": 3.47, "r²SCAN+rVV10": 3.26}, {"member": "Mg", "rev-vdW-DF2": 1.26, "RPBE": 1.37, "BEEF-vdW": 1.37, "r²SCAN+rVV10": 1.36}, {"member": "Al", "rev-vdW-DF2": 0.07, "RPBE": 0.09, "BEEF-vdW": 0.08, "r²SCAN+rVV10": 0.05}, {"member": "P", "rev-vdW-DF2": -0.08}, {"member": "Cl", "note": "At 0.0 Å the guest lies 2.2 Å off the site, beside or over the vacancy, rather than in it. The state at 0.0 Å isn't the lowest that was found. A structure with the guest over 2.4 Å from the site lies 0.04 eV lower, in rev-vdW-DF2 on the structures' mesh, and such structures weren't sought for themselves.", "rev-vdW-DF2": 4.02, "RPBE": 4.8, "BEEF-vdW": 4.54, "r²SCAN+rVV10": 4.5}, {"member": "Ti", "r²SCAN+rVV10": 0.5}, {"member": "Cu", "rev-vdW-DF2": 1.09, "RPBE": 1.13}, {"member": "Zn", "r²SCAN+rVV10": 0.9}, {"member": "Ga", "rev-vdW-DF2": -1.0, "RPBE": -0.58, "BEEF-vdW": -0.76, "r²SCAN+rVV10": -1.08}, {"member": "Ge"}, {"member": "As", "rev-vdW-DF2": 0.04, "RPBE": 0.6}, {"member": "Br", "note": "At 0.0 Å the guest lies 2.2 Å off the site, beside or over the vacancy, rather than in it. The state at 2.7 Å isn't the lowest that was found. A structure with one of the film's atoms moved by over 1.5 Å lies 0.96 eV lower, in rev-vdW-DF2 on the structures' mesh, and such structures weren't sought for themselves.", "rev-vdW-DF2": 4.05, "RPBE": 4.86, "BEEF-vdW": 4.6, "r²SCAN+rVV10": 4.56}, {"member": "Mo", "rev-vdW-DF2": 2.26, "RPBE": 2.24, "BEEF-vdW": 2.3, "r²SCAN+rVV10": 2.44}, {"member": "Ru", "note": "The state at 0.0 Å isn't the lowest that was found. A structure with one of the film's atoms moved by over 1.5 Å lies 0.15 eV lower, in rev-vdW-DF2 on the structures' mesh, and such structures weren't sought for themselves.", "rev-vdW-DF2": 2.1, "RPBE": 2.05, "BEEF-vdW": 2.11, "r²SCAN+rVV10": 2.29}, {"member": "Rh", "rev-vdW-DF2": 1.39, "RPBE": 1.38, "BEEF-vdW": 1.47, "r²SCAN+rVV10": 1.57}, {"member": "Pd", "rev-vdW-DF2": 1.31, "RPBE": 1.39, "BEEF-vdW": 1.53, "r²SCAN+rVV10": 1.53}, {"member": "Ag", "rev-vdW-DF2": 2.42, "RPBE": 2.59, "BEEF-vdW": 2.74, "r²SCAN+rVV10": 2.71}, {"member": "Sn", "rev-vdW-DF2": 1.98, "RPBE": 2.16, "BEEF-vdW": 2.2, "r²SCAN+rVV10": 2.11}, {"member": "Sb"}, {"member": "I", "note": "At 0.0 Å the guest lies 2.1 Å off the site, beside or over the vacancy, rather than in it. The state at 2.7 Å isn't the lowest that was found. A structure with one of the film's atoms moved by over 1.5 Å lies 1.28 eV lower, in rev-vdW-DF2 on the structures' mesh, and such structures weren't sought for themselves.", "rev-vdW-DF2": 4.22, "RPBE": 5.01, "BEEF-vdW": 4.71, "r²SCAN+rVV10": 4.75}, {"member": "Hf", "rev-vdW-DF2": 1.33, "RPBE": 1.46, "BEEF-vdW": 1.46, "r²SCAN+rVV10": 1.43}, {"member": "Ta", "rev-vdW-DF2": 1.69, "RPBE": 1.7, "BEEF-vdW": 1.74, "r²SCAN+rVV10": 1.77}, {"member": "W", "rev-vdW-DF2": 2.46, "RPBE": 2.44, "BEEF-vdW": 2.51, "r²SCAN+rVV10": 2.65}, {"member": "Ir", "note": "The state at 0.0 Å isn't the lowest that was found. A structure with one of the film's atoms moved by over 1.5 Å lies 0.57 eV lower, in rev-vdW-DF2 on the structures' mesh, and such structures weren't sought for themselves.", "rev-vdW-DF2": 1.76, "RPBE": 1.71, "BEEF-vdW": 1.81, "r²SCAN+rVV10": 1.93}, {"member": "Pt", "rev-vdW-DF2": 1.25, "RPBE": 1.26, "BEEF-vdW": 1.42, "r²SCAN+rVV10": 1.43}]}, {"quantity": "the energy at the outer site over that at the inner, in eV", "methods_and_checks": ["Plane-wave PAW DFT in VASP 6.6.1, with its usual datasets at 450 eV. rev-vdW-DF2 made the structures, from the proposals of the learned potential PET-MAD. RPBE, BEEF-vdW and r²SCAN+rVV10 are single points on those, with all lengths scaled to each one's own lattice. The face is an ideal one, in a small cell with no other defect, and energies are electronic unless they say otherwise. The outer site is that element's outermost, and the inner one the deepest that was calculated on the same sublattice, each with its depth under the face's outermost atoms. B, C, N, O, P, S, the halogens, Ga, As, In and Sb are counted from their hydrides less H2, H from H2, Mn from its free atom, and the rest from their solids. Our check against measurements, mostly quoted ones, had only lone atoms in pure metals, with no halogen and only two on a lattice site. It added the interstitials' zero-point energies. For the deepest H's energy against the enthalpy of solution in the bulk, in 14 cases (H), rev-vdW-DF2 was off by a mean 0.11 eV (24% of their mean size), and by 21% in the changes between them, which met our mark. The first figure is 42% in RPBE, 52% in BEEF-vdW and 23% in r²SCAN+rVV10. For the face's state against the deepest, beside the enthalpy of segregation, in 15 cases (C, S, Si and H), rev-vdW-DF2 was off by a mean 0.29 eV (23% of their mean size), and by 56% in the changes between them, which missed our mark. The first figure is 25% in RPBE, 25% in BEEF-vdW and 30% in r²SCAN+rVV10. Those on a lattice site were off by 0.70 eV (50%) and 0.75 eV (79%), against measurements that we had marked beforehand as weak."], "members": [{"member": "B", "note": "At 0.0 Å the guest lies 1.2 Å off the site, beside or over the vacancy, rather than in it. The state at 0.0 Å isn't the lowest that was found. A structure with one of the film's atoms moved by over 1.5 Å lies 0.10 eV lower, in rev-vdW-DF2 on the structures' mesh, and such structures weren't sought for themselves.", "rev-vdW-DF2": -0.22, "RPBE": -0.37, "r²SCAN+rVV10": -0.41}, {"member": "N", "note": "At 0.0 Å the guest lies 1.6 Å off the site, beside or over the vacancy, rather than in it. At 4.5 Å the guest lies 1.1 Å off the site, beside or over the vacancy, rather than in it. The state at 0.6 Å isn't the lowest that was found. A structure with one of the film's atoms moved by over 1.5 Å lies 1.09 eV lower, in rev-vdW-DF2 on the structures' mesh, and such structures weren't sought for themselves.", "rev-vdW-DF2": -2.54, "RPBE": -2.73, "BEEF-vdW": -2.86, "r²SCAN+rVV10": -2.95}, {"member": "O", "note": "At 0.0 Å the guest lies 2.4 Å off the site, beside or over the vacancy, rather than in it. At 4.5 Å the guest lies 1.1 Å off the site, beside or over the vacancy, rather than in it. The state at 0.0 Å isn't the lowest that was found. A structure with the guest over 2.4 Å from the site lies 0.04 eV lower, in rev-vdW-DF2 on the structures' mesh, and such structures weren't sought for themselves. The state at 0.6 Å isn't the lowest that was found. A structure with the guest over 2.4 Å from the site lies 0.05 eV lower, in rev-vdW-DF2 on the structures' mesh, and such structures weren't sought for themselves. The state at 2.7 Å isn't the lowest that was found. A structure with the guest over 2.4 Å from the site lies 0.87 eV lower, in rev-vdW-DF2 on the structures' mesh, and such structures weren't sought for themselves.", "rev-vdW-DF2": -2.56, "RPBE": -2.89, "BEEF-vdW": -2.87, "r²SCAN+rVV10": -2.79}, {"member": "F", "note": "At 0.0 Å the guest lies 1.6 Å off the site, beside or over the vacancy, rather than in it. At 4.5 Å the guest lies 1.1 Å off the site, beside or over the vacancy, rather than in it. The state at 0.0 Å isn't the lowest that was found. A structure with the guest over 2.4 Å from the site lies 0.90 eV lower, in rev-vdW-DF2 on the structures' mesh, and such structures weren't sought for themselves. The state at 0.6 Å isn't the lowest that was found. A structure with one of the film's atoms moved by over 1.5 Å lies 1.14 eV lower, in rev-vdW-DF2 on the structures' mesh, and such structures weren't sought for themselves.", "rev-vdW-DF2": -2.82, "RPBE": -3.05, "BEEF-vdW": -3.1, "r²SCAN+rVV10": -2.88}, {"member": "Mg", "rev-vdW-DF2": -1.12, "RPBE": -1.09, "BEEF-vdW": -1.16}, {"member": "Al", "rev-vdW-DF2": 0.06, "RPBE": 0.13, "BEEF-vdW": 0.1}, {"member": "P", "rev-vdW-DF2": -0.92, "RPBE": -1.02, "BEEF-vdW": -1.03, "r²SCAN+rVV10": -1.07}, {"member": "Cl", "note": "At 0.0 Å the guest lies 2.2 Å off the site, beside or over the vacancy, rather than in it. The state at 0.0 Å isn't the lowest that was found. A structure with the guest over 2.4 Å from the site lies 0.04 eV lower, in rev-vdW-DF2 on the structures' mesh, and such structures weren't sought for themselves.", "rev-vdW-DF2": -4.28, "RPBE": -4.73, "BEEF-vdW": -4.74, "r²SCAN+rVV10": -4.82}, {"member": "Ti", "rev-vdW-DF2": -0.48, "RPBE": -0.58, "BEEF-vdW": -0.6}, {"member": "Cu", "rev-vdW-DF2": 0.08, "RPBE": -0.1, "BEEF-vdW": -0.16, "r²SCAN+rVV10": 0.1}, {"member": "Zn", "rev-vdW-DF2": -0.16, "RPBE": -0.26, "BEEF-vdW": -0.36, "r²SCAN+rVV10": -0.03}, {"member": "Ga", "rev-vdW-DF2": -0.46, "RPBE": -0.55, "r²SCAN+rVV10": -0.34}, {"member": "Ge", "rev-vdW-DF2": -0.86, "RPBE": -0.93, "BEEF-vdW": -1.01}, {"member": "As", "rev-vdW-DF2": -1.56, "RPBE": -1.67, "BEEF-vdW": -1.72, "r²SCAN+rVV10": -1.72}, {"member": "Br", "note": "At 0.0 Å the guest lies 2.2 Å off the site, beside or over the vacancy, rather than in it. The state at 2.7 Å isn't the lowest that was found. A structure with one of the film's atoms moved by over 1.5 Å lies 0.96 eV lower, in rev-vdW-DF2 on the structures' mesh, and such structures weren't sought for themselves.", "rev-vdW-DF2": -4.55, "RPBE": -4.98, "BEEF-vdW": -5.03, "r²SCAN+rVV10": -5.1}, {"member": "Mo", "RPBE": -0.58, "BEEF-vdW": -0.61, "r²SCAN+rVV10": -0.66}, {"member": "Ru", "note": "The state at 0.0 Å isn't the lowest that was found. A structure with one of the film's atoms moved by over 1.5 Å lies 0.15 eV lower, in rev-vdW-DF2 on the structures' mesh, and such structures weren't sought for themselves.", "rev-vdW-DF2": -0.31, "RPBE": -0.52, "BEEF-vdW": -0.58, "r²SCAN+rVV10": -0.5}, {"member": "Rh", "rev-vdW-DF2": -0.51, "RPBE": -0.78, "BEEF-vdW": -0.87}, {"member": "Pd", "rev-vdW-DF2": -0.8, "RPBE": -1.1, "BEEF-vdW": -1.22, "r²SCAN+rVV10": -1.0}, {"member": "Ag", "rev-vdW-DF2": -1.36, "RPBE": -1.7, "BEEF-vdW": -1.83, "r²SCAN+rVV10": -1.55}, {"member": "Sn", "rev-vdW-DF2": -2.43, "RPBE": -2.52, "BEEF-vdW": -2.66, "r²SCAN+rVV10": -2.53}, {"member": "Sb", "rev-vdW-DF2": -2.76, "RPBE": -2.83, "BEEF-vdW": -2.92, "r²SCAN+rVV10": -2.97}, {"member": "I", "note": "At 0.0 Å the guest lies 2.1 Å off the site, beside or over the vacancy, rather than in it. The state at 2.7 Å isn't the lowest that was found. A structure with one of the film's atoms moved by over 1.5 Å lies 1.28 eV lower, in rev-vdW-DF2 on the structures' mesh, and such structures weren't sought for themselves.", "rev-vdW-DF2": -4.94, "RPBE": -5.26, "BEEF-vdW": -5.33, "r²SCAN+rVV10": -5.48}, {"member": "Hf", "rev-vdW-DF2": -1.36, "RPBE": -1.49, "BEEF-vdW": -1.49, "r²SCAN+rVV10": -1.56}, {"member": "Ta", "rev-vdW-DF2": -0.5, "RPBE": -0.61, "BEEF-vdW": -0.61, "r²SCAN+rVV10": -0.69}, {"member": "W", "rev-vdW-DF2": -0.11, "RPBE": -0.21, "BEEF-vdW": -0.22, "r²SCAN+rVV10": -0.25}, {"member": "Ir", "note": "The state at 0.0 Å isn't the lowest that was found. A structure with one of the film's atoms moved by over 1.5 Å lies 0.57 eV lower, in rev-vdW-DF2 on the structures' mesh, and such structures weren't sought for themselves.", "rev-vdW-DF2": -0.26, "RPBE": -0.48, "BEEF-vdW": -0.59, "r²SCAN+rVV10": -0.44}, {"member": "Pt", "BEEF-vdW": -1.03, "r²SCAN+rVV10": -0.81}]}]}